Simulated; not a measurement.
{"formula": "AgCu2TaS4", "space_group": "I-42m", "property": "spin–orbit splittings at the band edges", "method": {"name": "r²SCAN with spin–orbit coupling", "program": "dft", "known_error": "In our tests on 11 semiconductors with no atom heavier than tellurium, r²SCAN's split-off energies were typically 5% under the measured ones (in Carrier and Wei, arXiv:cond-mat/0403409), while its gaps are usually too narrow, and its spin splittings have had only one test against measurement (Sakano et al., arXiv:1205.3005)."}, "notes": ["The bands, and so the gap, were made self-consistent with spin–orbit coupling, with no atom moved.", "Coordinates of k are in the reciprocal axes of the conventional cell.", "The remaining notes are on the crystal's structure and ground state.", "r²SCAN puts Cu's and Ag's filled d levels too high, so such a compound's gap is typically 0.6 to 1.1 eV too narrow, and can close."], "structure": {"cell": {"a": 5.538, "c": 10.499}, "sites": [["Ag", "2a", 0, 0, 0], ["Cu", "4d", 0, 0.5, 0.25], ["Ta", "2b", 0, 0, 0.5], ["S", "8i", 0.2318, 0.2318, 0.3657]], "relaxed_in": "r²SCAN", "starting_structure": "a calculated one from the Alexandria database"}, "values": {"r²SCAN_gap_without_the_coupling_eV": 0.77, "r²SCAN_gap_with_the_coupling_eV": 0.76, "valence_top_at": "zone-boundary point k = (0.5, 0.5, 0)", "conduction_bottom_at": "zone-boundary point k = (0, 0, 1)", "valence_spin_splitting_meV": 0, "valence_spin_splitting_coefficient_α_eV_Å": "under 0.05", "conduction_spin_splitting_meV": 0, "conduction_spin_splitting_coefficient_α_eV_Å": "under 0.05"}, "ground_state": {"method": "r²SCAN", "program": "dft", "energy_above_hull_meV_per_atom": 48, "magnetic_order": "none"}, "notes_on_the_results": {"notes": ["Without the coupling, neither edge is a threefold level that lies clear of the other bands, so no split-off energy is given.", "Spins at the valence edge: the band's two branches lie within 1 meV of each other. Near the zone-boundary point k = (0.5, 0.5, 0) they have no splitting that is linear in k, or one with a coefficient under 0.05 eV Å. The fit gives about 0.032, which is too small to be resolved here.", "Spins at the conduction edge: the band's two branches lie within 1 meV of each other. Near the zone-boundary point k = (0, 0, 1) they have no splitting that is linear in k, or one with a coefficient under 0.05 eV Å. The fit gives about 0.018, which is too small to be resolved here."]}, "run_times": {"this_property": ["r²SCAN+SOC single point with band energies (8 atoms, 5×5×5 k-mesh, with a search for the band edges over many further k-points): 18 s on 16 vCPUs (AMD EPYC)."]}}